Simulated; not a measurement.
{"formula": "CeNbO4", "space_group": "C2/c", "property": "effective masses", "method": {"name": "r²SCAN+U without spin–orbit coupling or phonons, as the bare bands' conductivity masses, averaged over each edge's carriers at 300 K", "program": "The DFT code and BoltzTraP2 26.3.1"}, "notes": ["A carrier's mass is the harmonic mean over directions.", "The distance to the next band is the least at one k-point, among the states within 0.1 eV of the edge.", "A density-of-states mass is that of one band with both spins which would hold as many carriers.", "The moments are held in their order, which a real crystal may have lost at 300 K. Another order, even of nearly the same energy, can halve or double a heavy mass.", "These masses can depend strongly on the U, and with the same U two codes differed by a quarter in one of our tests. Real carriers in such a crystal may hop as small polarons, which are left out.", "Coordinates of k are in the reciprocal axes of the conventional cell.", "The remaining notes are on the crystal's structure and ground state.", "In our tests on UO₂, CeO₂ and CeF₃, the gap in r²SCAN+U was about 1 to 3 eV too narrow (against the measured gaps in Chen and Kaltsoyannis, J. Phys. Chem. C 126, 11426, 2022; Lukens et al., Chemical Science, 2023; and Itoh et al., Journal of Luminescence, 2009).", "r²SCAN+U can choose the wrong magnetic order, or give one to a crystal that really has none."], "caution": "Some of these results are doubtful; see the notes after them.", "values": {"electron_mass_mₑ": 2.1, "electron_masses_by_direction_mₑ": {"at 9° from [10−1]": 1.3, "at 16° from [101]": 2.9, "along b": 3.2}, "electron_density_of_states_mass_mₑ": 2.4, "effective_density_of_conduction_states_at_300_K_per_cm3": 9.5e+19, "conduction_bottom_at": "near k = (0.03, 0, 0.43)", "distance_to_the_next_conduction_band_of_its_spin_eV": 0.0, "distance_to_the_conduction_bottom_of_the_other_spin_eV": 0.07, "hole_mass_mₑ": 24, "hole_masses_by_direction_mₑ": {"at 5° from the normal to the bc plane": 17, "along b": 24, "at 5° from c": 38}, "hole_density_of_states_mass_mₑ": 9.6, "effective_density_of_valence_states_at_300_K_per_cm3": 7.5e+20, "valence_top_at": "Γ", "distance_to_the_next_valence_band_of_its_spin_eV": 0.0, "distance_to_the_valence_top_of_the_other_spin_eV": 2.91}, "structure": {"cell": {"a": 7.322, "b": 11.452, "c": 5.206, "beta": 131.24}, "sites": [["Ce", "4e", 0, 0.1292, 0.25], ["Nb", "4e", 0, 0.6055, 0.25], ["O", "8f", 0.1519, 0.2946, 0.6617], ["O", "8f", 0.2388, 0.4666, 0.1856]], "relaxed_in": "r²SCAN+U (U = 1 eV on Ce)", "starting_structure": "a measured one from the Crystallography Open Database"}, "ground_state": {"method": "r²SCAN+U", "program": "dft", "energy_above_hull_meV_per_atom": 0, "magnetic_order": "ferromagnetic", "kind_of_order_is_decided_in_this_method": false}, "notes_on_the_results": {"notes": ["HSE06 puts the conduction bottom at zone-boundary point k = (0, 1, 0), so the electrons' masses may differ from these.", "The gap of these bands, 1.30 eV, is well under HSE06's, 2.90, so their edges may be other states than the real ones, or have other shapes.", "The conduction band may be cerium's 4f, which r²SCAN misplaces.", "The remaining notes are on the crystal's structure and ground state.", "The magnetic order is undecided, since the lowest states are too close to rank with confidence.", "The gap depends on the order: in r²SCAN+U and on the same k-points, another state, with opposed spins and no net moment, has a gap that is 0.08 eV wider."], "on_the_method": {"known_error": "We have no test on magnets or on bands as narrow as its holes', whose masses depend strongly on the functional and the U, and whose real carriers often hop as small polarons."}}, "run_times": {"this_property": ["r²SCAN+U single point with band energies, 6 runs (12 atoms, 256 k-points, spin-polarised): from 31 s (bands at 1 k-point) to 51 s (bands at 320 k-points) on 16 vCPUs (AMD EPYC), summing to 4.2 min.", "BoltzTraP2, band interpolation and Boltzmann transport (12 atoms, 8 bands, 612 irreducible k-points): 10 s on 4 vCPUs (Intel Xeon).", "Together these used 68 vCPU-minutes."]}}